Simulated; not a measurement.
{"material": "rutile TiO₂ with 1 In for Ti and 1 interstitial H in 16 formula units, in the lowest arrangement found, stress-free", "wanted": "its energy against competing phases", "series": ["rutile TiO₂ with 1 M for Ti and 1 interstitial H in 16 formula units, in the lowest arrangement found, stress-free: M changes", "rutile TiO₂ with n times 1 In for Ti and 1 interstitial H, in the lowest arrangement found, stress-free: the share changes", "rutile TiO₂ with 1 In for Ti in 16 formula units, made neutral, in the lowest arrangement found, stress-free: what makes it neutral changes"], "method": "Plane-wave PAW DFT in VASP 6.6.1 (a patched build, r10), at 0 K and without spin, in a neutral periodic cell, Ti₁₅InHO₃₂. It has a cutoff of 600 eV, mostly the GW potentials, a correction for Pulay stress, and 8 k-points, moved a quarter of a step off Γ. The learned potential PET-MAD relaxed all 10 distinct arrangements of the added and missing atoms. It then searched for distortions from 214 shaken starts, and PBEsol relaxed its lowest 6 minima and went on from the lowest. The arrangements had two searches, of which the second and longer favoured symmetric ones, and replaced the first only if PBEsol put it 3 meV per formula unit lower. Each functional relaxed the atoms and the lattice itself, and went on downhill wherever a vibration at Γ was unstable, alone or with a strain, whose stiffness was taken from the learned potential. So only distortions with this cell's period were tried. Each other phase has its own search and relaxations, in a cell and on a k-mesh of its own. HSE06's energies are for the r²SCAN+rVV10 structures, as PBEsol's on a fine k-mesh plus the hybrid's change from it on a coarse one.", "definitions": "A formula unit is that of the undoped host, TiO₂, with its share of any added or missing atoms. Energies have no zero-point or thermal part, and no surfaces. A cell's framework is the bonds of the cations on Ti's sites, up to 1.3 times each one's mean length. The cell counts as its phase while it keeps most of the ideal framework's bonds, gains few others, and keeps roughly its shape, so it may be tilted, distorted, or rebuilt around a dopant. Coordinations are Hoppe's effective ones.", "known_errors": ["Against measurements, where the first method is judged by marks that were set beforehand.", "The enthalpy from undoped rutile to anatase, brookite and α-PbO₂-type TiO₂, in r²SCAN+rVV10, PBEsol, the LDA and HSE06: 3 changes are off by 169%, 287%, 240% and 305% of their mean size (mark 50%); the sign is right in 0, 0, 0 and 0 of 3 (mark 100%). That misses.", "Every method here puts undoped anatase, brookite and α-PbO₂-type TiO₂ below rutile, though all three are measured to lie above it.", "In four cases, finer k-meshes moved these energies by up to 1.5 meV per formula unit (6% of that difference), and HSE06's by up to 4 meV (1% of that one).", "A doped cell is one arrangement, and not an average over them. So the arrangement, and the cell's shape, can decide the sign of a change, and of a trend with the share.", "The learned potential slightly favours polar forms. Of the first 135 cells that were searched again from another seed, two ended lower, by 1 and 4 meV per formula unit. "], "the anatase phase's energy over the rutile one's, in meV per formula unit": {"r²SCAN+rVV10": 22.0, "PBEsol": -36.3, "LDA": -7.7, "HSE06": -66.3, "methods_agree_on_the_sign": "no"}, "changes": {"from": "rutile TiO₂, stress-free", "the anatase phase's energy over the rutile one's, in meV per formula unit": {"r²SCAN+rVV10": 26.3, "PBEsol": 26.5, "LDA": 26.9, "HSE06": 25.0, "methods_agree_on_the_sign": "yes"}}, "each_phase_in_r²SCAN+rVV10": {"rutile": {"space_group": "P1", "a_b_c_A": [4.578, 4.653, 2.975], "volume_per_formula_unit_A3": 31.68, "mean_bond_A_and_coordination": {"Ti": [1.951, 5.8], "In": [2.118, 6.0], "H": [0.979, 1.0]}, "framework's_bonds": {"ideal": 96, "lost": 0, "new": 0}, "largest_shift_from_an_ideal_site_A": 0.21, "HSE06_gap_eV": 3.51}, "anatase": {"space_group": "Pm", "a_b_c_A": [3.78, 3.814, 9.623], "volume_per_formula_unit_A3": 34.68, "mean_bond_A_and_coordination": {"Ti": [1.946, 5.9], "In": [2.102, 5.8], "H": [0.976, 1.0]}, "framework's_bonds": {"ideal": 96, "lost": 0, "new": 0}, "largest_shift_from_an_ideal_site_A": 0.44, "HSE06_gap_eV": 3.7}}, "run_times": ["a search with the learned potential PET-MAD, 2 runs (49 atoms): 264 to 314 s each on 16 vCPUs (AMD EPYC).", "a search with the learned potential PET-MAD, 2 runs (49 atoms): 297 to 311 s each on 32 vCPUs (AMD EPYC, Intel Xeon).", "PBEsol relaxation in VASP, 16 runs (49 atoms): 310 to 1,285 s each on 32 vCPUs (AMD EPYC, Intel Xeon).", "PBEsol forces on displaced atoms in VASP, 32 runs (49 atoms): 1,341 to 3,400 s each on 32 vCPUs (AMD EPYC, Intel Xeon).", "r²SCAN+rVV10 relaxation in VASP, 4 runs (49 atoms): 794 to 2,191 s each on 32 vCPUs (AMD EPYC, Intel Xeon).", "PBEsol permittivity and Born charges by perturbation theory in VASP, 3 runs (49 atoms): 2,947 to 5,127 s each on 32 vCPUs (Intel Xeon).", "r²SCAN+rVV10 forces on displaced atoms in VASP, 17 runs (49 atoms): 933 to 2,435 s each on 32 vCPUs (AMD EPYC, Intel Xeon).", "r²SCAN+rVV10 relaxation under constant forces in VASP, 7 runs (49 atoms): 1,177 to 3,312 s each on 32 vCPUs (AMD EPYC, Intel Xeon).", "r²SCAN+rVV10 levels on a fine mesh in VASP (49 atoms): 1,383 s on 32 vCPUs (AMD EPYC).", "PBEsol relaxation under constant forces in VASP, 4 runs (49 atoms): 575 to 1,314 s each on 32 vCPUs (AMD EPYC, Intel Xeon).", "PBEsol levels on a fine mesh in VASP, 3 runs (49 atoms): 789 to 1,310 s each on 32 vCPUs (AMD EPYC).", "LDA relaxation in VASP, 2 runs (49 atoms): 761 to 885 s each on 32 vCPUs (Intel Xeon).", "LDA forces on displaced atoms in VASP, 9 runs (49 atoms): 304 to 2,095 s each on 32 vCPUs (AMD EPYC, Intel Xeon).", "LDA permittivity and Born charges by perturbation theory in VASP (49 atoms): 2,516 s on 32 vCPUs (AMD EPYC).", "LDA relaxation under constant forces in VASP, 2 runs (49 atoms): 1,212 to 1,280 s each on 32 vCPUs (AMD EPYC).", "LDA levels on a fine mesh in VASP (49 atoms): 982 s on 32 vCPUs (AMD EPYC).", "HSE06 single point in VASP, 2 runs (49 atoms): 1,560 to 1,768 s each on 32 vCPUs (AMD EPYC, Intel Xeon).", "dielectric-dependent hybrid single point in VASP (49 atoms): 1,879 s on 32 vCPUs (AMD EPYC)."]}